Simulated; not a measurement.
{"formula": "CaScAlSiO6", "space_group": "P2_1/c", "property": "phonon spectrum", "method": {"name": "harmonic phonons by finite displacements in r²SCAN", "program": "The DFT code for the forces and phonopy 4.13 for the interpolation, with our own scripts for the force constants and sums", "known_error": "In our tests of r²SCAN on insulators without moments, the highest optical frequency at Γ, without any longitudinal shift, was typically 1.3% from the measured one (91 crystals) and the entropy at 298 K 1.2% (62), with nine in ten within about 6 and 4%, but one soft polar mode was 30% too low."}, "notes": ["The force constants are from frozen waves at 8 distinct wavevectors, on a superlattice that is at least 10 Å across.", "The LO–TO splitting is from Born charges and ε∞ found by perturbation theory with r²SCAN.", "The sums over the modes are given whether or not the crystal survives to each temperature, and leave out anharmonicity and thermal expansion.", "An instability between the calculated wavevectors could be missed, as could a weak one to a uniform strain.", "The Debye temperature is that of a Debye spectrum with the same mean frequency, and can lie far from the usual one, which rests on the sound waves.", "The dispersion's lines are in the reciprocal axes of the conventional cell, and run from Γ up to the wave that doubles the primitive cell. A point with * is interpolated, which is least sure for the lowest branches, and can make a real mode imaginary. At ζ = 0 the longitudinal modes have their shift for that direction. Only the lowest and the highest modes are listed, and … stands for the rest.", "Wavevectors q are in the reciprocal axes of the conventional cell.", "The remaining notes are on the crystal's structure and ground state.", "The gap in r²SCAN is typically 20 to 30% too narrow, by our tests."], "structure": {"cell": {"a": 5.457, "b": 8.997, "c": 9.921, "beta": 106.01}, "sites": [["Ca", "4e", 0.2492, 0.1887, 0.4976], ["Sc", "4e", 0.2593, 0.5965, 0.5013], ["Al", "4e", 0.4447, 0.5895, 0.2109], ["Si", "4e", 0.0592, 0.5939, 0.7925], ["O", "4e", 0.0177, 0.0916, 0.8792], ["O", "4e", 0.0342, 0.7457, 0.3604], ["O", "4e", 0.1334, 0.5141, 0.1487], ["O", "4e", 0.3483, 0.5271, 0.8552], ["O", "4e", 0.4645, 0.0909, 0.1066], ["O", "4e", 0.4666, 0.7447, 0.6287]], "relaxed_in": "r²SCAN", "starting_structure": "a calculated one from the Materials Project"}, "values": {"has_imaginary_modes": false, "highest_frequency_cm-1": 1044, "optical_frequencies_at_gamma_cm-1": [97, 109, 120, 123, 125, 129, 132, 139, 142, 144, 152, 159, 168, 174, 187, 187, 193, 203, 207, 210, 212, 213, 223, 226, 234, 236, 237, 238, 247, 257, 267, 270, 270, 273, 274, 279, 279, 285, 287, 296, 298, 298, 304, 313, 315, 317, 326, 330, 334, 341, 349, 354, 355, 357, 360, 362, 369, 374, 378, 382, 391, 402, 404, 407, 421, 431, 436, 439, 448, 455, 465, 470, 474, 483, 483, 486, 491, 503, 515, 517, 527, 529, 540, 553, 587, 590, 618, 622, 623, 625, 640, 644, 653, 765, 774, 776, 783, 823, 840, 843, 867, 871, 876, 897, 897, 898, 899, 909, 915, 938, 941, 949, 960, 964, 964, 978, 1044], "frequencies_at_zone_boundary_cm-1": {"q = (0, 0, 1/2)": [71, 71, 80, 80, 118, 118, 126, 126, 129, 129, 142, 142, 149, 149, 154, 154, 158, 158, 198, 198, 206, 206, 210, 210, 218, 218, 230, 230, 236, 236, 242, 242, 251, 251, 267, 267, 277, 277, 284, 284, 293, 293, 302, 302, 312, 312, 314, 314, 329, 329, 333, 333, 345, 345, 355, 355, 360, 360, 366, 366, 384, 384, 390, 390, 408, 408, 422, 422, 433, 433, 440, 440, 460, 460, 472, 472, 477, 477, 492, 492, 514, 514, 521, 521, 532, 532, 572, 572, 606, 606, 625, 625, 633, 633, 651, 651, 777, 777, 785, 785, 833, 833, 864, 864, 890, 890, 897, 897, 900, 900, 916, 916, 941, 941, 956, 956, 972, 972, 1032, 1032], "q = (0, 1/2, 0)": [74, 74, 88, 88, 124, 124, 129, 129, 131, 131, 142, 142, 143, 143, 163, 163, 168, 168, 172, 172, 189, 189, 210, 210, 226, 226, 234, 234, 245, 245, 249, 249, 257, 257, 265, 265, 270, 270, 279, 279, 289, 289, 306, 306, 309, 309, 312, 312, 315, 315, 335, 335, 343, 343, 356, 356, 364, 364, 371, 371, 376, 376, 387, 387, 398, 398, 417, 417, 432, 432, 458, 458, 462, 462, 483, 483, 484, 484, 493, 493, 517, 517, 526, 526, 532, 532, 577, 577, 610, 610, 622, 622, 638, 638, 647, 647, 769, 769, 781, 781, 832, 832, 864, 864, 870, 870, 897, 897, 899, 899, 917, 917, 942, 942, 959, 959, 968, 968, 1043, 1043], "q = (0, 1/2, 1/2)": [82, 82, 94, 94, 110, 110, 115, 115, 141, 141, 147, 147, 151, 151, 158, 158, 164, 164, 173, 173, 195, 195, 218, 218, 219, 219, 230, 230, 240, 240, 249, 249, 257, 257, 265, 265, 279, 279, 280, 280, 288, 288, 294, 294, 307, 307, 310, 310, 328, 328, 335, 335, 351, 351, 352, 352, 366, 366, 371, 371, 382, 382, 383, 383, 399, 399, 423, 423, 442, 442, 442, 442, 457, 457, 467, 467, 478, 478, 504, 504, 506, 506, 540, 540, 541, 541, 562, 562, 601, 601, 626, 626, 635, 635, 649, 649, 776, 776, 780, 780, 839, 839, 854, 854, 888, 888, 894, 894, 903, 903, 910, 910, 946, 946, 952, 952, 975, 975, 1034, 1034], "q = (1/2, 1/2, 0)": [98, 98, 121, 121, 139, 139, 141, 141, 151, 151, 157, 157, 167, 167, 183, 183, 192, 192, 196, 196, 205, 205, 219, 219, 225, 225, 239, 239, 240, 240, 255, 255, 259, 259, 265, 265, 269, 269, 275, 275, 290, 290, 297, 297, 302, 302, 316, 316, 316, 316, 335, 335, 339, 339, 347, 347, 357, 357, 366, 366, 373, 373, 380, 380, 412, 412, 421, 421, 435, 435, 441, 441, 448, 448, 463, 463, 488, 488, 500, 500, 517, 517, 530, 530, 542, 542, 557, 557, 612, 612, 621, 621, 632, 632, 646, 646, 761, 761, 784, 784, 831, 831, 863, 863, 868, 868, 894, 894, 925, 925, 929, 929, 951, 951, 961, 961, 976, 976, 998, 998], "q = (1/2, 0, 1/2)": [100, 100, 121, 121, 134, 134, 140, 140, 153, 153, 160, 160, 166, 166, 183, 183, 196, 196, 204, 204, 209, 209, 212, 212, 218, 218, 227, 227, 244, 244, 249, 249, 254, 254, 269, 269, 273, 273, 281, 281, 287, 287, 298, 298, 302, 302, 306, 306, 317, 317, 336, 336, 345, 345, 348, 348, 357, 357, 364, 364, 377, 377, 393, 393, 406, 406, 420, 420, 439, 439, 442, 442, 451, 451, 461, 461, 484, 484, 494, 494, 519, 519, 532, 532, 542, 542, 572, 572, 591, 591, 620, 620, 629, 629, 656, 656, 764, 764, 780, 780, 836, 836, 858, 858, 877, 877, 888, 888, 922, 922, 935, 935, 943, 943, 969, 969, 975, 975, 997, 997], "q = (1/2, 0, 0)": [111, 114, 121, 127, 132, 134, 146, 149, 151, 155, 156, 162, 165, 168, 178, 185, 198, 200, 203, 204, 205, 207, 212, 214, 219, 220, 222, 231, 239, 240, 242, 250, 253, 262, 264, 266, 270, 274, 275, 278, 279, 287, 294, 297, 297, 307, 309, 310, 315, 321, 330, 340, 342, 345, 347, 356, 358, 358, 361, 366, 378, 381, 387, 395, 410, 416, 416, 422, 429, 431, 438, 441, 442, 453, 462, 465, 478, 499, 500, 502, 519, 525, 525, 525, 534, 546, 568, 574, 587, 600, 601, 626, 635, 642, 651, 660, 759, 765, 774, 795, 828, 838, 842, 864, 869, 881, 891, 899, 921, 929, 931, 937, 944, 947, 961, 961, 961, 979, 998, 1006], "q = (1/2, 1/2, 1/2)": [115, 115, 115, 115, 139, 139, 141, 141, 152, 152, 156, 156, 160, 160, 169, 169, 190, 190, 198, 198, 210, 210, 214, 214, 222, 222, 235, 235, 252, 252, 252, 252, 268, 268, 271, 271, 276, 276, 282, 282, 291, 291, 294, 294, 300, 300, 301, 301, 315, 315, 337, 337, 341, 341, 344, 344, 356, 356, 366, 366, 371, 371, 382, 382, 416, 416, 417, 417, 433, 433, 438, 438, 460, 460, 476, 476, 476, 476, 494, 494, 525, 525, 528, 528, 541, 541, 557, 557, 613, 613, 617, 617, 629, 629, 647, 647, 764, 764, 778, 778, 838, 838, 857, 857, 877, 877, 887, 887, 925, 925, 927, 927, 954, 954, 968, 968, 975, 975, 994, 994]}, "dispersion_cm-1": {"(ζ, 0, 0)": {"ζ = 0": [0, 0, 0, 97, 109, 120, 124, 125, 129, 131, 142, 144, 147, 152, 160, 168, 174, "…", 963, 964, 978, 990, 1044], "ζ = 1/4*": [67, 70, 110, 119, 124, 126, 133, 140, 148, 150, 156, 168, 169, 177, 177, "…", 957, 969, 970, 995, 1025], "ζ = 1/2": [111, 114, 121, 127, 132, 134, 146, 149, 151, 155, 156, 162, 165, 168, 178, "…", 961, 961, 961, 979, 998, 1006]}, "(0, ζ, 0)": {"ζ = 0": [0, 0, 0, 97, 109, 120, 123, 125, 129, 131, 139, 142, 144, 152, 159, 168, 174, "…", 963, 964, 978, 1043, 1044], "ζ = 1/4*": [42, 46, 68, 92, 113, 118, 125, 126, 132, 137, 139, 140, 143, 148, 163, "…", 966, 966, 973, 1043, 1043], "ζ = 1/2": [74, 74, 88, 88, 123, 123, 129, 129, 131, 131, 142, 142, 143, 143, 163, 163, 168, 168, 172, 172, 189, 189, 210, 210, 226, 226, 234, 234, 245, 245, "…", 917, 917, 942, 942, 959, 959, 968, 968, 1043, 1043]}, "(0, 0, ζ)": {"ζ = 0": [0, 0, 0, 97, 109, 120, 124, 125, 129, 131, 142, 144, 144, 152, 160, 168, 174, "…", 963, 964, 975, 1017, 1044], "ζ = 1/4*": [38, 43, 69, 93, 106, 114, 115, 125, 135, 138, 138, 143, 147, 153, 154, "…", 960, 967, 975, 1022, 1040], "ζ = 1/2": [71, 71, 80, 80, 118, 118, 126, 126, 129, 129, 142, 142, 149, 149, 154, 154, 158, 158, 198, 198, 206, 206, 210, 210, 218, 218, 230, 230, 236, 236, "…", 916, 916, 941, 941, 956, 956, 972, 972, 1032, 1032]}}, "density_of_states": {"bin_width_cm-1": 100, "percent_of_modes": [2, 15, 20, 17, 12, 8, 6, 3, 7, 9, 1]}, "mean_frequency_cm-1": 449, "mean_frequency_by_element_cm-1": {"Ca": 206, "Sc": 301, "Al": 484, "Si": 587, "O": 486}, "debye_temperature_of_the_mean_frequency_K": 861, "widest_gap_cm-1": 95, "branch_groups": [{"branches": 96, "range_cm-1": [0, 664], "kinetic_energy_percent": {"O": 57, "Ca": 12, "Sc": 12}}, {"branches": 4, "range_cm-1": [759, 795], "kinetic_energy_percent": {"O": 74, "Al": 24}}, {"branches": 20, "range_cm-1": [823, 1044], "kinetic_energy_percent": {"O": 70, "Si": 22}}], "zero_point_energy_meV_per_atom": 83.5, "vibrational_free_energy_meV_per_atom": {"50 K": 83, "100 K": 83, "200 K": 76, "298 K": 64, "600 K": -7, "1000 K": -154}, "vibrational_entropy_J_per_K_mol_atoms": {"50 K": 0.5, "100 K": 2.8, "200 K": 9.2, "298 K": 15.2, "600 K": 29.2, "1000 K": 41.0}, "isochoric_heat_capacity_J_per_K_mol_atoms": {"50 K": 1.5, "100 K": 5.8, "200 K": 12.9, "298 K": 17.1, "600 K": 22.2, "1000 K": 23.8}, "isochoric_specific_heat_at_298_K_J_per_g_K": 0.723, "mean_on_site_force_constant_N_per_m": {"Ca": 120, "Sc": 292, "Al": 460, "Si": 722, "O": 286}, "rms_displacement_along_one_axis_at_298_K_Å": {"Ca": 0.086, "Sc": 0.065, "Al": 0.065, "Si": 0.062, "O": 0.079}, "rms_displacement_along_one_axis_at_0_K_Å": {"Ca": 0.049, "Sc": 0.04, "Al": 0.043, "Si": 0.04, "O": 0.055}, "rms_displacement_by_axis_at_298_K_Å": {"Ca": {"a": 0.082, "b": 0.076, "c": 0.089}, "Sc": {"a": 0.063, "b": 0.064, "c": 0.067}, "Al": {"a": 0.065, "b": 0.068, "c": 0.061}, "Si": {"a": 0.061, "b": 0.065, "c": 0.059}, "O": {"a": 0.078, "b": 0.082, "c": 0.077}}}, "ground_state": {"method": "r²SCAN", "program": "dft", "energy_above_hull_meV_per_atom": 11, "magnetic_order": "none"}, "notes_on_the_results": {"notes": ["The optical frequencies at Γ are without the shift of the longitudinal modes, which takes none above the highest.", "The zone's boundary is listed only where a wave doubles the cell. The softest mode there has 41% of its kinetic energy on O, 20% on Sc and 20% on Ca, and moves the atoms mostly along a."]}, "run_times": {"this_property": ["r²SCAN single point, 271 runs: from 13 s (40 atoms, 32 k-points) to 2.2 min (80 atoms, 16 k-points) on 16 vCPUs (Intel Xeon), summing to 3.1 h.", "r²SCAN DFPT permittivity and Born charges with their ground state (40 atoms, 24 k-points, further k-points of its own for the field's response): 42 s on 4 vCPUs (Intel Xeon 6975P-C).", "phonopy, phonon spectrum and thermal properties from given force constants (40 atoms): 33 s on 4 vCPUs (Intel Xeon).", "phonopy, phonon density of states from given force constants (40 atoms): 8 s on 4 vCPUs (Intel Xeon).", "phonopy, phonon dispersion from given force constants (40 atoms): 2 s on 4 vCPUs (Intel Xeon).", "Together these used 50 vCPU-hours."]}}